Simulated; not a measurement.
{"formula": "Y4SiTeSe2", "space_group": "P2/m", "property": "band gap", "method": {"name": "HSE06, without phonons or spin–orbit coupling, but for the values that name the coupling", "program": "dft", "known_error": "In our tests HSE06 closed several narrow gaps, of up to 0.3 eV, and an optical one of 0.75 eV. A zero can also be false where the real crystal has a lower symmetry."}, "notes": ["The calculation keeps the crystal's symmetry, so it could miss a gap that needs orbitals or charges to order, or atoms to pair."], "structure": {"cell": {"a": 7.148, "b": 4.139, "c": 7.299, "beta": 109.27}, "sites": [["Y", "2m", 0.2559, 0, 0.7759], ["Y", "2n", 0.2421, 0.5, 0.2295], ["Si", "1a", 0, 0, 0], ["Te", "1f", 0, 0.5, 0.5], ["Se", "1e", 0.5, 0.5, 0], ["Se", "1g", 0.5, 0, 0.5]], "relaxed_in": "r²SCAN+rVV10", "starting_structure": "a calculated one from the Alexandria database"}, "values": {"band_gap_eV": 0.0, "band_gap_with_spin_orbit_eV": 0.0}, "ground_state": {"method": "r²SCAN+rVV10", "program": "dft", "energy_above_hull_meV_per_atom": 33, "band_gap_eV": 0.0, "band_gap_with_spin_orbit_eV": 0.0, "magnetic_order": "none"}, "notes_on_the_results": {"notes": ["When HSE06 is made self-consistent with spin–orbit coupling, there is still no gap."]}, "run_times": {"this_property": ["HSE06 single point with band energies (8 atoms, 80 k-points, bands at 7 k-points): 24 s on 16 vCPUs (AMD EPYC).", "r²SCAN+SOC single point with band energies (8 atoms, 140 k-points, with a search for the band edges over many further k-points): 21 s on 16 vCPUs (AMD EPYC).", "HSE06+SOC single point with band energies (8 atoms, 80 k-points, bands at 2 k-points): 2.7 min on 16 vCPUs (AMD EPYC).", "r²SCAN single point (8 atoms, 48 k-points): 7 s on 4 vCPUs (AMD EPYC).", "r²SCAN single point (8 atoms, 420 k-points): 10 s on 16 vCPUs (AMD EPYC).", "r²SCAN single point with band energies (8 atoms, 240 k-points, bands at 324 k-points): 12 s on 16 vCPUs (AMD EPYC).", "Together these used 62 vCPU-minutes."]}}